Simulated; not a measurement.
{"formula": "K2Li2ZrS4", "space_group": "C2/m", "property": "electric field gradients and quadrupole couplings", "method": {"name": "r²SCAN", "program": "dft", "known_error": "In our tests on 74 crystals, 83 quadrupole couplings of various elements lay typically 10% from the measured ones, and within 25% four times in five, though small ones can be far off."}, "notes": ["The gradients are for atoms at rest. Vzz is the tensor's principal value of largest size. A coupling is the size of eQVzz/h, for the isotope's tabulated quadrupole moment Q (Stone, IAEA, INDC(NDS)-0833, 2021). A site's number counts its element's sites in the structure's order.", "The remaining notes are on the crystal's structure and ground state.", "The gap in r²SCAN is typically 20 to 30% too narrow, by our tests."], "values": {"sites": {"K": {"Vzz_1e21_V_per_m2": -1.19, "asymmetry": 0.11, "isotope": "39K", "quadrupole_coupling_size_MHz": 1.73, "highest_NQR_line_MHz": 0.869}, "Li": {"Vzz_1e21_V_per_m2": -0.036, "asymmetry": 0.71, "Vzz_axis": "along b", "isotope": "7Li", "quadrupole_coupling_size_MHz": 0.034, "highest_NQR_line_MHz": 0.019}, "Zr": {"Vzz_1e21_V_per_m2": -4.47, "asymmetry": 0.6, "isotope": "91Zr", "quadrupole_coupling_size_MHz": 19.0, "highest_NQR_line_MHz": 5.37}, "S1": {"Vzz_1e21_V_per_m2": -2.31, "asymmetry": 0.59, "isotope": "33S", "quadrupole_coupling_size_MHz": 3.88, "highest_NQR_line_MHz": 2.05}, "S2": {"Vzz_1e21_V_per_m2": -3.15, "asymmetry": 0.74, "isotope": "33S", "quadrupole_coupling_size_MHz": 5.28, "highest_NQR_line_MHz": 2.87}}}, "structure": {"cell": {"a": 14.379, "b": 3.89, "c": 7.399, "beta": 110.09}, "sites": [["K", "4i", 0.1377, 0, 0.5602], ["Li", "4i", 0.3192, 0, 0.0155], ["Zr", "2a", 0, 0, 0], ["S", "4i", 0.1901, 0, 0.1685], ["S", "4i", 0.4852, 0, 0.2269]], "relaxed_in": "r²SCAN", "starting_structure": "a calculated one from the Alexandria database"}, "ground_state": {"method": "r²SCAN", "program": "dft", "energy_above_hull_meV_per_atom": 0, "magnetic_order": "none"}, "run_times": {"this_property": ["r²SCAN single point with electric field gradients (9 atoms, 200 k-points): 5 s on 4 vCPUs (AMD EPYC)."]}}